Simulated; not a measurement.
{"formula": "YSc2Rh", "space_group": "Cmcm", "property": "orbital make-up of the electronic states", "method": {"name": "r²SCAN, with Löwdin's projections of the states", "program": "our DFT code", "known_error": "In our tests on 61 crystals, our DFT code and VASP agreed within 0.05 eV on a centre and 1 point on a share nine times in ten, but another choice of orbitals often changes a share by 10 to 60% of itself, and typically moves a centre by 0.1 eV, or by 0.3 for an early metal's d and 0.7 for a metal's p."}, "notes": ["Our DFT code projects the states on free atoms' orbitals, made orthogonal by Löwdin's method, and our own script averages over energy, so counts and shares are approximate.", "A shell's centre is the mean energy of the middle 80% of its filled states, over all its element's atoms, and its marks are the means around their 10% and 90% points. Its count includes its share of the bonds, so a formally empty shell has one too.", "Energies are from the Fermi level, and states are counted down to −12 eV, or −17 for Y 4d and Sc 3d. A shell may have gaps between its marks, so its centre is a mean and needn't be a level. Weight in a distant band can pull a mark far out, and the centre too.", "Densities of states are of both spins, and are converged to about 5%, except beside narrow peaks and in dips. Those at the Fermi level are averaged over about 0.1 eV, so beside a steep edge they take in its tail.", "The rest of the states lies in shells that aren't named, such as most elements' outer s, or in no orbital, as between the atoms. Most metals' empty p shells aren't projected on, so their neighbours' counts and shares take in part of that weight.", "The d shells of Y and Sc are wide enough to take in part of the neighbours' states, so their weight in the filled states and at the Fermi level can be too high."], "caution": "The crystal's structure or ground state is in some doubt; see the notes after the results.", "structure": {"cell": {"a": 3.729, "b": 11.666, "c": 8.528}, "sites": [["Y", "4c", 0, 0.0632, 0.25], ["Sc", "8f", 0, 0.3543, 0.0644], ["Rh", "4c", 0, 0.7585, 0.25]], "relaxed_in": "r²SCAN", "starting_structure": "a calculated one from the Alexandria database"}, "values": {"filled_shells": {"Y 4d": {"electrons_per_atom": 2.1, "centre_eV": -1.53, "lower_mark_eV": -3.3, "upper_mark_eV": -0.2}, "Sc 3d": {"electrons_per_atom": 1.7, "centre_eV": -1.57, "lower_mark_eV": -3.3, "upper_mark_eV": -0.2}, "Rh 4d": {"electrons_per_atom": 8.4, "centre_eV": -2.88, "lower_mark_eV": -3.4, "upper_mark_eV": -2.0}}, "states_at_the_fermi_level_per_eV_per_atom": 1.06, "mean_states_per_eV_per_atom_in_ranges_from_the_fermi_level": {"−1.5 to 0 eV": 0.72, "−0.3 to 0 eV": 1.07, "0 to 0.3 eV": 1.17, "0 to 1.5 eV": 1.32}, "shares_at_the_fermi_level_percent": {"Sc 3d": 50, "Y 4d": 29, "Rh 4d": 5, "the rest": 17}, "states_at_the_fermi_level_per_eV_per_atom_of_its_element": {"Y 4d": 1.21, "Sc 3d": 1.06, "Rh 4d": 0.2}}, "ground_state": {"method": "r²SCAN", "program": "our DFT code", "energy_above_hull_meV_per_atom": 37, "magnetic_order": "ferromagnetic", "kind_of_order_is_decided_in_this_method": false}, "notes_on_the_results": {"notes": ["Within 1.5 eV of the Fermi level the density of states, per eV and atom and averaged over about 0.1 eV, is highest (1.56) at +0.85 eV. Within 1.5 eV of the Fermi level it is lowest (0.53) at −1.20 eV.", "The remaining notes are on the crystal's structure and ground state.", "Another structure of this formula, one from Alexandria in space group Pnma, lies 14 meV per atom below the crystal.", "DFT often gives a metal weak moments that the real one lacks, so this one's may not be real."]}, "run_times": {"this_property": ["Our DFT code, r²SCAN single point with density of states (8 atoms, 400 k-points, 2,888-point k-mesh for the density of states, spin-polarised): 68 s on 16 vCPUs (AMD EPYC)."]}}